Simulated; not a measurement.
{"formula": "Sc5Ni4Cu", "space_group": "P4/mmm", "property": "plasma frequency and Fermi velocity", "method": {"name": "r²SCAN", "program": "The DFT code and BoltzTraP2 26.3.1", "known_error": "In our tests on 28 metals, its plasma frequencies missed the measured ones by 13% in the median and were mostly too high, most of all in the magnets Fe and FeSn, at 1.7 and 2.6 times the measured."}, "notes": ["BoltzTraP2 interpolated the bands from 2079 irreducible k-points. The sums over the Fermi surface are at 300 K, without spin–orbit coupling. The plasma frequency is Drude's, unscreened. All electrons are taken to have one mean free path λ, which isn't calculated. Correlations that make electrons heavier are left out."], "values": {"plasma_frequency_eV": 5.58, "rms_fermi_velocity_1e5_m_per_s": 5.26, "resistivity_times_mean_free_path_1e-16_ohm_m2": 8.6, "lowest_plasma_frequency_eV": 4.65, "highest_plasma_frequency_eV": 5.99, "resistivity_times_mean_free_path_along_best_axis_1e-16_ohm_m2": 7.76, "resistivity_times_mean_free_path_along_worst_axis_1e-16_ohm_m2": 11.0}, "structure": {"cell": {"a": 3.168, "c": 15.792}, "sites": [["Sc", "1a", 0, 0, 0], ["Sc", "2g", 0, 0, 0.1972], ["Sc", "2g", 0, 0, 0.3945], ["Ni", "2h", 0.5, 0.5, 0.0982], ["Ni", "2h", 0.5, 0.5, 0.2956], ["Cu", "1d", 0.5, 0.5, 0.5]], "relaxed_in": "r²SCAN", "starting_structure": "a calculated one from the Alexandria database"}, "ground_state": {"method": "r²SCAN", "program": "dft", "energy_above_hull_meV_per_atom": 1, "magnetic_order": "none"}, "notes_on_the_results": {"notes": ["The plasma frequency is 5.99 eV in the ab plane and 4.65 along c, with a root mean square of 5.58. On their own k-mesh, these sums have 0.68 states per eV and atom at the Fermi level.", "The resistivity times λ is 7.76 × 10⁻¹⁶ Ω m² in the ab plane and 11.0 along c, with a harmonic mean of 8.60."]}, "run_times": {"this_property": ["r²SCAN single point with band energies (10 atoms, 288 k-points, bands at 63 k-points): 15 s on 4 vCPUs (AMD EPYC).", "r²SCAN single point with band energies, 9 runs (10 atoms, 288 k-points): from 12 s (bands at 144 k-points) to 27 s (bands at 1,040 k-points) on 16 vCPUs (AMD EPYC), summing to 2.9 min.", "BoltzTraP2, band interpolation and Boltzmann transport, 5 runs (10 atoms, 10 bands): from 7 s (63 irreducible k-points) to 33 s (2,079 irreducible k-points) on 4 vCPUs (Intel Xeon), summing to 67 s.", "Together these used 51 vCPU-minutes."]}}